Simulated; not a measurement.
{"series": "Responses to fields and strains: Hf0.5Zr0.5O2 with 1 X on cation sites, in a cell of 32 formula units, stress-free", "what_changes": "the element X", "about": "These values are gathered from the members' own records, and the series may have further members that aren't given here. A pair of members is compared in the methods that have both. The methods disagree on it if two put it in opposite orders, each by more than any stated margin, and it's otherwise too close to tell if one is within that margin. Signs are counted likewise. A percentage is null where the mean size is within the margin. Agreement between methods doesn't show that they're right.", "quantities": [{"quantity": "the polar phase's mean static permittivity", "methods_and_checks": ["DFT, for one domain at 0 K, from structures that the learned potential PET-MAD proposed. Each functional has its own relaxations. Against measurements, the static permittivity of stress-free cells in r²SCAN+rVV10 had errors of −31 to +145% (8 values) in HfO2 and its alloys and −11 to +27% (6 values) in ZrO2 and its alloys."], "members": [{"member": "Si", "r²SCAN+rVV10": 23.0, "r²SCAN": 23.9, "PBEsol": 24.3, "LDA": 22.8, "HSE06": 23.0}, {"member": "Ge", "r²SCAN+rVV10": 23.2, "r²SCAN": 24.1, "PBEsol": 24.5, "LDA": 23.0, "HSE06": 23.3}, {"member": "Ce", "r²SCAN+rVV10": 23.6, "r²SCAN": 24.4, "PBEsol": 25.0, "LDA": 23.5, "HSE06": 23.4}, {"member": "Ti", "r²SCAN+rVV10": 24.1, "r²SCAN": 25.0, "PBEsol": 25.5, "LDA": 23.7, "HSE06": 23.9}, {"member": "C", "r²SCAN+rVV10": 22.1, "r²SCAN": 22.9, "PBEsol": 23.4, "LDA": 22.0, "HSE06": 22.0}, {"member": "Te", "r²SCAN+rVV10": 23.7, "r²SCAN": 24.4, "PBEsol": 25.1, "LDA": 23.6, "HSE06": 23.3}], "agreement": {"margin": 0.2, "all methods": {"on_each_member's_sign": {"agree": 6, "disagree": 0}, "on_each_pair's_order": {"agree": 9, "disagree": 0, "too_close_to_tell": 6}}, "r²SCAN against r²SCAN+rVV10": {"on_each_member's_sign": {"agree": 6, "disagree": 0}, "on_each_pair's_order": {"agree": 13, "disagree": 0, "too_close_to_tell": 2}, "mean_difference": 0.833, "mean_absolute_difference_as_percent_of_the_mean_size": 3.6, "mean_absolute_difference_in_changes_between_members_as_percent_of_their_mean_size": 11.2}, "PBEsol against r²SCAN+rVV10": {"on_each_member's_sign": {"agree": 6, "disagree": 0}, "on_each_pair's_order": {"agree": 13, "disagree": 0, "too_close_to_tell": 2}, "mean_difference": 1.35, "mean_absolute_difference_as_percent_of_the_mean_size": 5.8, "mean_absolute_difference_in_changes_between_members_as_percent_of_their_mean_size": 7.2}, "LDA against r²SCAN+rVV10": {"on_each_member's_sign": {"agree": 6, "disagree": 0}, "on_each_pair's_order": {"agree": 11, "disagree": 0, "too_close_to_tell": 4}, "mean_difference": -0.183, "mean_absolute_difference_as_percent_of_the_mean_size": 0.8, "mean_absolute_difference_in_changes_between_members_as_percent_of_their_mean_size": 15.2}, "HSE06 against r²SCAN+rVV10": {"on_each_member's_sign": {"agree": 6, "disagree": 0}, "on_each_pair's_order": {"agree": 11, "disagree": 0, "too_close_to_tell": 4}, "mean_difference": -0.133, "mean_absolute_difference_as_percent_of_the_mean_size": 0.7, "mean_absolute_difference_in_changes_between_members_as_percent_of_their_mean_size": 25.6}}}, {"quantity": "the polar phase's e33, in C/m²", "methods_and_checks": ["DFT, for one domain at 0 K, from structures that the learned potential PET-MAD proposed. Each functional has its own relaxations. Signs are for an axis along the polarisation, as counted from the fluorite structure. This quantity wasn't checked against measurements in HfO2 or ZrO2."], "members": [{"member": "Si", "r²SCAN+rVV10": -1.31, "r²SCAN": -1.14, "PBEsol": -1.23, "LDA": -1.45, "HSE06": -1.11}, {"member": "Ge", "r²SCAN+rVV10": -1.59, "r²SCAN": -1.47, "PBEsol": -1.51, "LDA": -1.67, "HSE06": -1.47}, {"member": "Ce", "r²SCAN+rVV10": -1.59, "r²SCAN": -1.43, "PBEsol": -1.5, "LDA": -1.69, "HSE06": -1.39}, {"member": "Ti", "r²SCAN+rVV10": -1.66, "r²SCAN": -1.6, "PBEsol": -1.55, "LDA": -1.66, "HSE06": -1.55}, {"member": "C", "r²SCAN+rVV10": -1.16, "r²SCAN": -1.04, "PBEsol": -1.09, "LDA": -1.26, "HSE06": -1.02}, {"member": "Te", "r²SCAN+rVV10": -1.33, "r²SCAN": -1.2, "PBEsol": -1.29, "LDA": -1.46, "HSE06": -1.17}], "agreement": {"margin": 0.015, "all methods": {"on_each_member's_sign": {"agree": 6, "disagree": 0}, "on_each_pair's_order": {"agree": 11, "disagree": 2, "too_close_to_tell": 2}}, "r²SCAN against r²SCAN+rVV10": {"on_each_member's_sign": {"agree": 6, "disagree": 0}, "on_each_pair's_order": {"agree": 14, "disagree": 0, "too_close_to_tell": 1}, "mean_difference": 0.127, "mean_absolute_difference_as_percent_of_the_mean_size": 8.8, "mean_absolute_difference_in_changes_between_members_as_percent_of_their_mean_size": 18.9}, "PBEsol against r²SCAN+rVV10": {"on_each_member's_sign": {"agree": 6, "disagree": 0}, "on_each_pair's_order": {"agree": 14, "disagree": 0, "too_close_to_tell": 1}, "mean_difference": 0.0783, "mean_absolute_difference_as_percent_of_the_mean_size": 5.4, "mean_absolute_difference_in_changes_between_members_as_percent_of_their_mean_size": 11.4}, "LDA against r²SCAN+rVV10": {"on_each_member's_sign": {"agree": 6, "disagree": 0}, "on_each_pair's_order": {"agree": 11, "disagree": 1, "too_close_to_tell": 3}, "mean_difference": -0.0917, "mean_absolute_difference_as_percent_of_the_mean_size": 6.4, "mean_absolute_difference_in_changes_between_members_as_percent_of_their_mean_size": 23.6}, "HSE06 against r²SCAN+rVV10": {"on_each_member's_sign": {"agree": 6, "disagree": 0}, "on_each_pair's_order": {"agree": 14, "disagree": 0, "too_close_to_tell": 1}, "mean_difference": 0.155, "mean_absolute_difference_as_percent_of_the_mean_size": 10.8, "mean_absolute_difference_in_changes_between_members_as_percent_of_their_mean_size": 19.7}}}, {"quantity": "the polar phase's d33 with its plane clamped, in pm/V", "methods_and_checks": ["DFT, for one domain at 0 K, from structures that the learned potential PET-MAD proposed. Each functional has its own relaxations. Signs are for an axis along the polarisation, as counted from the fluorite structure. This quantity wasn't checked against measurements in HfO2 or ZrO2."], "members": [{"member": "Si", "r²SCAN+rVV10": -3.48, "r²SCAN": -3.01, "PBEsol": -3.4, "LDA": -3.88, "HSE06": -2.86}, {"member": "Ge", "r²SCAN+rVV10": -4.08, "r²SCAN": -3.76, "PBEsol": -4.02, "LDA": -4.3, "HSE06": -3.65}, {"member": "Ce", "r²SCAN+rVV10": -4.15, "r²SCAN": -3.68, "PBEsol": -4.05, "LDA": -4.43, "HSE06": -3.46}, {"member": "Ti", "r²SCAN+rVV10": -4.32, "r²SCAN": -4.2, "PBEsol": -4.2, "LDA": -4.31, "HSE06": -3.97}, {"member": "C", "r²SCAN+rVV10": -3.05, "r²SCAN": -2.74, "PBEsol": -2.98, "LDA": -3.29, "HSE06": -2.62}, {"member": "Te", "r²SCAN+rVV10": -3.52, "r²SCAN": -3.14, "PBEsol": -3.52, "LDA": -3.86, "HSE06": -2.98}], "agreement": {"margin": 0.05, "all methods": {"on_each_member's_sign": {"agree": 6, "disagree": 0}, "on_each_pair's_order": {"agree": 11, "disagree": 2, "too_close_to_tell": 2}}, "r²SCAN against r²SCAN+rVV10": {"on_each_member's_sign": {"agree": 6, "disagree": 0}, "on_each_pair's_order": {"agree": 13, "disagree": 1, "too_close_to_tell": 1}, "mean_difference": 0.345, "mean_absolute_difference_as_percent_of_the_mean_size": 9.2, "mean_absolute_difference_in_changes_between_members_as_percent_of_their_mean_size": 25.7}, "PBEsol against r²SCAN+rVV10": {"on_each_member's_sign": {"agree": 6, "disagree": 0}, "on_each_pair's_order": {"agree": 13, "disagree": 0, "too_close_to_tell": 2}, "mean_difference": 0.0717, "mean_absolute_difference_as_percent_of_the_mean_size": 1.9, "mean_absolute_difference_in_changes_between_members_as_percent_of_their_mean_size": 8.2}, "LDA against r²SCAN+rVV10": {"on_each_member's_sign": {"agree": 6, "disagree": 0}, "on_each_pair's_order": {"agree": 12, "disagree": 1, "too_close_to_tell": 2}, "mean_difference": -0.245, "mean_absolute_difference_as_percent_of_the_mean_size": 6.6, "mean_absolute_difference_in_changes_between_members_as_percent_of_their_mean_size": 27.5}, "HSE06 against r²SCAN+rVV10": {"on_each_member's_sign": {"agree": 6, "disagree": 0}, "on_each_pair's_order": {"agree": 13, "disagree": 1, "too_close_to_tell": 1}, "mean_difference": 0.51, "mean_absolute_difference_as_percent_of_the_mean_size": 13.5, "mean_absolute_difference_in_changes_between_members_as_percent_of_their_mean_size": 26.7}}}, {"quantity": "the tetragonal phase's mean static permittivity", "methods_and_checks": ["DFT, for one domain at 0 K, from structures that the learned potential PET-MAD proposed. Each functional has its own relaxations. Against measurements, the static permittivity of stress-free cells in r²SCAN+rVV10 had errors of −31 to +145% (8 values) in HfO2 and its alloys and −11 to +27% (6 values) in ZrO2 and its alloys."], "members": [{"member": "Si", "note": "In r²SCAN and HSE06 the tetragonal cell has distorted with the cell's own period, and only 52% of the Hf and Zr that could have eight bonds keep them. That can halve its permittivity. The other methods are in a less distorted form.", "r²SCAN+rVV10": 51.2, "r²SCAN": 34.5, "PBEsol": 52.1, "LDA": 37.4, "HSE06": 30.3}, {"member": "Ge", "r²SCAN+rVV10": 50.0, "r²SCAN": 64.1, "PBEsol": 51.3, "LDA": 38.0, "HSE06": 53.9}, {"member": "Ce", "r²SCAN+rVV10": 59.2, "r²SCAN": 76.9, "PBEsol": 61.8, "LDA": 45.1, "HSE06": 62.8}, {"member": "Ti", "r²SCAN+rVV10": 57.9, "r²SCAN": 73.5, "PBEsol": 61.1, "LDA": 45.3, "HSE06": 61.1}, {"member": "C", "note": "In r²SCAN+rVV10, r²SCAN, PBEsol and HSE06 the tetragonal cell has distorted with the cell's own period, and only 42 to 48% of the Hf and Zr that could have eight bonds keep them. That can halve its permittivity. The other methods are in a less distorted form.", "r²SCAN+rVV10": 34.3, "r²SCAN": 34.7, "PBEsol": 36.0, "LDA": 38.3, "HSE06": 31.1}, {"member": "Te", "note": "In HSE06 the tetragonal cell has distorted with the cell's own period, and only 42% of the Hf and Zr that could have eight bonds keep them. That can halve its permittivity. The other methods are in a less distorted form.", "r²SCAN+rVV10": 62.1, "r²SCAN": 86.6, "PBEsol": 64.7, "LDA": 50.4, "HSE06": 30.7}], "agreement": {"margin": 0.5, "all methods": {"on_each_member's_sign": {"agree": 6, "disagree": 0}, "on_each_pair's_order": {"agree": 6, "disagree": 5, "too_close_to_tell": 4}}, "r²SCAN against r²SCAN+rVV10": {"on_each_member's_sign": {"agree": 6, "disagree": 0}, "on_each_pair's_order": {"agree": 13, "disagree": 1, "too_close_to_tell": 1}, "mean_difference": 9.27, "mean_absolute_difference_as_percent_of_the_mean_size": 28.3, "mean_absolute_difference_in_changes_between_members_as_percent_of_their_mean_size": 149.7}, "PBEsol against r²SCAN+rVV10": {"on_each_member's_sign": {"agree": 6, "disagree": 0}, "on_each_pair's_order": {"agree": 15, "disagree": 0}, "mean_difference": 2.05, "mean_absolute_difference_as_percent_of_the_mean_size": 3.9, "mean_absolute_difference_in_changes_between_members_as_percent_of_their_mean_size": 9.4}, "LDA against r²SCAN+rVV10": {"on_each_member's_sign": {"agree": 6, "disagree": 0}, "on_each_pair's_order": {"agree": 11, "disagree": 2, "too_close_to_tell": 2}, "mean_difference": -10.0, "mean_absolute_difference_as_percent_of_the_mean_size": 21.7, "mean_absolute_difference_in_changes_between_members_as_percent_of_their_mean_size": 56.2}, "HSE06 against r²SCAN+rVV10": {"on_each_member's_sign": {"agree": 6, "disagree": 0}, "on_each_pair's_order": {"agree": 8, "disagree": 5, "too_close_to_tell": 2}, "mean_difference": -7.47, "mean_absolute_difference_as_percent_of_the_mean_size": 21.0, "mean_absolute_difference_in_changes_between_members_as_percent_of_their_mean_size": 148.0}}}, {"quantity": "the monoclinic phase's mean static permittivity", "methods_and_checks": ["DFT, for one domain at 0 K, from structures that the learned potential PET-MAD proposed. Each functional has its own relaxations. Against measurements, the static permittivity of stress-free cells in r²SCAN+rVV10 had errors of −31 to +145% (8 values) in HfO2 and its alloys and −11 to +27% (6 values) in ZrO2 and its alloys."], "members": [{"member": "Si", "r²SCAN+rVV10": 18.2, "r²SCAN": 18.5, "PBEsol": 19.2, "LDA": 18.9, "HSE06": 17.8}, {"member": "Ge", "r²SCAN+rVV10": 18.6, "r²SCAN": 19.0, "PBEsol": 19.5, "LDA": 18.5, "HSE06": 18.3}, {"member": "Ce", "r²SCAN+rVV10": 19.0, "r²SCAN": 19.3, "PBEsol": 19.9, "LDA": 18.9, "HSE06": 18.5}, {"member": "Ti", "r²SCAN+rVV10": 19.2, "r²SCAN": 19.5, "PBEsol": 20.0, "LDA": 19.0, "HSE06": 18.8}, {"member": "C", "r²SCAN+rVV10": 17.8, "r²SCAN": 18.2, "PBEsol": 18.7, "LDA": 17.7, "HSE06": 17.5}, {"member": "Te", "r²SCAN+rVV10": 19.1, "r²SCAN": 19.4, "PBEsol": 20.2, "LDA": 19.2, "HSE06": 18.6}], "agreement": {"margin": 0.2, "all methods": {"on_each_member's_sign": {"agree": 6, "disagree": 0}, "on_each_pair's_order": {"agree": 8, "disagree": 1, "too_close_to_tell": 6}}, "r²SCAN against r²SCAN+rVV10": {"on_each_member's_sign": {"agree": 6, "disagree": 0}, "on_each_pair's_order": {"agree": 12, "disagree": 0, "too_close_to_tell": 3}, "mean_difference": 0.333, "mean_absolute_difference_as_percent_of_the_mean_size": 1.8, "mean_absolute_difference_in_changes_between_members_as_percent_of_their_mean_size": 7.9}, "PBEsol against r²SCAN+rVV10": {"on_each_member's_sign": {"agree": 6, "disagree": 0}, "on_each_pair's_order": {"agree": 12, "disagree": 0, "too_close_to_tell": 3}, "mean_difference": 0.933, "mean_absolute_difference_as_percent_of_the_mean_size": 5.0, "mean_absolute_difference_in_changes_between_members_as_percent_of_their_mean_size": 17.8}, "LDA against r²SCAN+rVV10": {"on_each_member's_sign": {"agree": 6, "disagree": 0}, "on_each_pair's_order": {"agree": 9, "disagree": 1, "too_close_to_tell": 5}, "mean_difference": 0.05, "mean_absolute_difference_as_percent_of_the_mean_size": 1.2, "mean_absolute_difference_in_changes_between_members_as_percent_of_their_mean_size": 50.5}, "HSE06 against r²SCAN+rVV10": {"on_each_member's_sign": {"agree": 6, "disagree": 0}, "on_each_pair's_order": {"agree": 11, "disagree": 0, "too_close_to_tell": 4}, "mean_difference": -0.4, "mean_absolute_difference_as_percent_of_the_mean_size": 2.1, "mean_absolute_difference_in_changes_between_members_as_percent_of_their_mean_size": 15.8}}}]}